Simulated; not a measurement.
{"formula": "Sc3Ni4Zn4", "space_group": "Immm", "property": "optical response and colour of a metal", "method": {"name": "r²SCAN", "program": "dft", "known_error": "In our tests on 21 metals, its reflectance near 633 nm missed the measured one by 4 percentage points in the median, but by 19 to 28 in copper, TiN and AuAl₂, and in an earlier test by 38 in VN."}, "notes": ["The spectrum is that of independent particles, without local fields or spin–orbit coupling. The free electrons' damping isn't calculated, but taken as 0.1 eV. The transitions between bands are smeared by 0.1 eV, and their lifetimes, which would smooth peaks and dips, are left out.", "A reflectance is a flat surface's at normal incidence, and the colour is that of its mirror reflection in daylight. They and ε are means over polarisations. The film is free-standing and has that mean ε, and the sunlight is AM1.5G. The sphere is far smaller than the wavelength, and a value for a range is a mean over photon energy.", "The lowest plasmon is taken as the first energy at which ε₁ rises through zero with an ε₂ under 2, or under 5 if that zero is sharp. The strongest peak of energy loss can lie far higher. Over 8 eV ε₁ often grazes zero, so the plasmon can be many eV wide, and another zero could have counted. Its energy hasn't been tested against measurement."], "structure": {"cell": {"a": 3.767, "b": 6.881, "c": 12.804}, "sites": [["Sc", "2a", 0, 0, 0], ["Sc", "4j", 0.5, 0, 0.3764], ["Ni", "4h", 0, 0.1716, 0.5], ["Ni", "4i", 0, 0, 0.226], ["Zn", "8l", 0, 0.3077, 0.3294]], "relaxed_in": "r²SCAN", "starting_structure": "a calculated one from the Alexandria database"}, "values": {"unscreened_plasma_energy_of_free_electrons_eV": 3.72, "least_unscreened_plasma_energy_over_polarisations_eV": 3.01, "polarisation_of_plasmon_and_onset": "along a", "lowest_plasmon_eV": 13.09, "interband_onset_eV": null, "reflectance_percent": {"450 nm": 60, "550 nm": 65, "633 nm": 64, "650 nm": 64}, "permittivity_at_633_nm": {"ε1": -8.9, "ε2": 21}, "interband_ε2": {"0.5 eV": 106, "0.75 eV": 78, "1 eV": 48, "1.25 eV": 38, "1.5 eV": 29, "2 eV": 21, "3 eV": 10, "5 eV": 5.6}, "plasmonic_quality_−ε1/ε2_at_633_nm": 0.42, "colour_CIELAB": {"L*": 84, "a*": -1, "b*": 3, "C*": 4}, "sunlight_absorbed_by_an_opaque_piece_percent": 32, "daylight_through_a_10_nm_film_percent": 22, "width_of_hyperbolic_range_eV": 0.0, "absorption_of_a_small_sphere_in_water_um2_per_um3": {"400 to 700 nm": 17, "700 to 1350 nm": 4.1}, "mean_interband_ε2_from_800_to_2500_nm": 56}, "ground_state": {"method": "r²SCAN", "program": "dft", "energy_above_hull_meV_per_atom": 91, "magnetic_order": "none"}, "notes_on_the_results": {"notes": ["The free electrons' plasma energy is 3.72 eV (4.8 along a, 3.1 along b and 3.0 along c). The plasmon is given for light polarised along a, where the crystal conducts best. With the transitions between bands, the lowest plasmon lies at 13.09 eV, where that polarisation's ε₁ rises through zero and ε₂, with the free electrons' part, is 0.79.", "Up to 8 eV, the mean ε₂ of the transitions between bands has a local peak of 4.4 at 7.4 eV. For light polarised along a, the ε₂ of the transitions between bands is already over 1 at 0.3 eV, the lowest energy that is looked at, so no onset is given. A clear window, in which it stays under 1 just above the plasmon, is looked for only where the plasmon lies under 5 eV.", "At 633 nm, depending on the polarisation, it reflects 65% along a, 60% along b and 66% along c, a contrast of 6 points.", "The absorption of a small sphere of it in water has no strong, clear peak between 0.5 and 5 eV, but rises to 93 μm² per μm³ by 5 eV. The sphere's plasmon needs ε₁ near −3.5 and a small ε₂."]}, "run_times": {"this_property": ["r²SCAN single point with independent-particle optics (11 atoms, 432 k-points, 166 bands, k·p interpolation between the k-points): 4.3 min on 4 vCPUs (Intel Xeon)."]}}